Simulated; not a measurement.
{"formula": "Sr4Bi2O9", "space_group": "P2_1/c", "property": "point defect", "of": {"defect": "O vacancy", "site": ["O", "4e", 0.0912, 0.2107, 0.5548]}, "method": {"name": "DD-RSH-CAM supercell at one k-point, with the atoms held where r²SCAN left them after a search in PBEsol, and corrected for its size", "program": "VASP 6.6.1, with our DFT code for the band gap and the permittivities, and pydefect 0.10.1 for the correction", "known_error": "Seven anion vacancies' levels were 0.2 eV from measured ones on average."}, "notes": ["In our tests on nine oxides of Zn, Cd or main-group metals, DD-RSH-CAM's gap was always wider than the measured one, by 0.7 eV on average. So this gap may be too wide, and levels may lie nearer one edge or both than is given.", "The remaining notes are on the crystal's structure and ground state.", "The gap in r²SCAN is typically 20 to 30% too narrow, by our tests."], "caution": "Some of these results are doubtful; see the notes after them.", "structure": {"cell": {"a": 8.45, "b": 6.124, "c": 19.716, "beta": 114.96}, "sites": [["Sr", "4e", 0.0718, 0.0525, 0.8293], ["Sr", "4e", 0.1592, 0.001, 0.6673], ["Sr", "4e", 0.2499, 0.5528, 0.0097], ["Sr", "4e", 0.4177, 0.0477, 0.1667], ["Bi", "2a", 0, 0, 0], ["Bi", "2b", 0.5, 0, 0], ["Bi", "4e", 0.3303, 0.5069, 0.8376], ["O", "4e", 0.0912, 0.2107, 0.5548], ["O", "4e", 0.143, 0.6637, 0.5986], ["O", "4e", 0.1518, 0.0513, 0.3792], ["O", "4e", 0.194, 0.1896, 0.2462], ["O", "4e", 0.2166, 0.7133, 0.2788], ["O", "4e", 0.2256, 0.5388, 0.4666], ["O", "4e", 0.4623, 0.0336, 0.6907], ["O", "4e", 0.4697, 0.2046, 0.9065], ["O", "4e", 0.4967, 0.7176, 0.9353]], "relaxed_in": "r²SCAN", "starting_structure": "a guess, made by putting other elements into another crystal's structure, and relaxing or resizing it with learned potentials"}, "values": {"host_band_gap_eV": 3.38, "stable_charges": [2, 0], "further_charges_may_be_stable": true, "transition_levels": [{"charges": "+2/0", "above_valence_band_eV": 2.38, "below_conduction_band_eV": 1.0}]}, "ground_state": {"method": "r²SCAN", "program": "our DFT code", "energy_above_hull_meV_per_atom": 0, "magnetic_order": "none"}, "notes_on_the_results": {"notes": ["Charges from +2 to 0 were calculated, in a supercell of 120 atoms whose images lie 10.4 Å apart. There, at one mean-value k-point, away from Γ, VASP relaxed eight defect structures with PBEsol, and then, with r²SCAN, the best at each charge that the defect held. A relaxation stops, often at its first step in the second functional, once it is predicted to gain under 4 meV more in the first or 8 meV in the second, and that gain is counted. One that runs out of steps may have up to 50 meV left. The size correction (after Kumagai and Oba) uses a static permittivity of 16 to 25 by axis. Of three sites it is on the one that is lowest at a charge of +2, by 0.04 and 0.37 eV in PBEsol. Its other charges were started only there, and on another site its levels may differ. Of the nine sites that O has, only three were calculated.", "VASP then ran DD-RSH-CAM on three of the defect's structures and on the perfect cell, with the atoms held. Those are the states that were stable in r²SCAN or might become so, and the hybrid hasn't tested any other charge. The valence-band top is the perfect cell's highest level, moved by r²SCAN's step from its k-point to the true top, and the gap of 3.4 eV is DD-RSH-CAM's by our DFT code. These values leave out spin–orbit coupling, which widens the ground state's gap by 0.03 eV. DD-RSH-CAM's share of exact exchange falls from 100% at short range to 22% at long range, which is the inverse of the crystal's electronic permittivity, and is half way between at 0.4 Å.", "As the Fermi level rises through the gap, the defect's charge goes from +2 to 0. (+2/0) lies 2.38 eV above the valence-band top and 1.00 eV below the conduction-band bottom. It takes more than one electron at once (negative U), and there the charge +1 lies 0.15 eV higher. No negative state was found to be stable in the gap.", "Counting from the valence-band top, the study from r²SCAN's energies, in HSE06's gap of 2.4 eV, has (+2/0) at 1.71 eV. That puts (+2/0) 0.65 eV below HSE06's conduction-band bottom. Not all of that study's levels are settled.", "At a charge of +2, its nearest Bi (at first 2.05 Å away) moves about 0.15 Å outwards, and its 2 nearest Sr (at first 2.41 to 2.49 Å away) move about 0.1 Å outwards. At a charge of 0, its nearest Bi (at first 2.05 Å away) moves about 0.15 Å outwards, and its 2 nearest Sr (at first 2.41 to 2.49 Å away) move by up to 0.2 Å outwards.", "At a charge of 0, DD-RSH-CAM leaves a force of 1.0 eV/Å, net of any in the perfect cell, on an atom, so that state might gain up to some tenths of an eV by relaxing.", "No run was made at a negative charge, since the search stops where PBEsol shows no level of the defect's own for more electrons, so such a state isn't ruled out. Not every starting structure settled in the search for a distortion that traps an electron at a charge of +2, so a lower state at a charge of +1 may have been missed."]}, "run_times": {"this_property": ["Our DFT code, r²SCAN DFPT permittivity and Born charges with their ground state (60 atoms, 24 k-points, further k-points of its own for the field's response): 6.1 min on 16 vCPUs (Intel Xeon).", "Our DFT code, RPA@r²SCAN dielectric matrix at one q-point with its ground state (60 atoms, 2 k-points, 3,859 empty bands, 100 eV screening cutoff): 14 min on 16 vCPUs (Intel Xeon).", "Our DFT code, DD-RSH-CAM single point (60 atoms, 8 k-points): 5.9 min on 32 vCPUs (Intel Xeon).", "Our DFT code, DD-RSH-CAM's screened stand-in single point with band energies (60 atoms, 8 k-points, bands at 3 k-points): 9.3 min on 32 vCPUs (Intel Xeon).", "Our DFT code, r²SCAN single point (60 atoms, 12 k-points): 12 s on 16 vCPUs (Intel Xeon).", "Our DFT code, HSE06 single point with band energies (60 atoms, 8 k-points, bands at 3 k-points): 4.8 min on 32 vCPUs (Intel Xeon).", "Our DFT code, r²SCAN single point with band energies (60 atoms, 30 k-points, bands at 4 k-points): 33 s on 16 vCPUs (Intel Xeon).", "Our DFT code, r²SCAN DFPT Γ-point phonons, permittivity and Born charges with their ground state (60 atoms, 24 k-points, further k-points of its own for the field's response): 22 min on 16 vCPUs (Intel Xeon).", "pydefect, finite-size charge corrections, 13 runs: 2 to 9 s each on 4 vCPUs, summing to 46 s.", "Its runs, timed or not, include those on the perfect crystal, and the semilocal search for the defect's structures."]}}